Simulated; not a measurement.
{"formula": "Na2In2SiS6", "space_group": "Cc", "property": "relaxed structure and ground state", "method": {"name": "RPBE", "program": "dft", "in_general": "The crystal is relaxed with density functional theory in a plane-wave PAW code, using RPBE, a GGA functional, with spin. DFT starts from a learned potential's guess (PET-MAD or PET-OMat) where that lies near the starting structure, and from the starting structure too where the guess goes far. A few collinear magnetic orders are tried wherever a moment survives, and the relaxation keeps the starting symmetry unless such an order lowers it. All this is at 0 K, for perfectly ordered crystals, without zero-point energy, spin–orbit coupling, a Hubbard U or long-range dispersion forces."}, "structure": {"cell": {"a": 12.352, "b": 8.176, "c": 12.676, "beta": 107.62}, "sites": [["Na", "4a", 0, 0.0716, 0], ["Na", "4a", 0.2224, 0.2931, 0.683], ["In", "4a", 0.0423, 0.4105, 0.3195], ["In", "4a", 0.3663, 0.0476, 0.0208], ["Si", "4a", 0.2989, 0.208, 0.2635], ["S", "4a", 0.0245, 0.2821, 0.4921], ["S", "4a", 0.2302, 0.0026, 0.3271], ["S", "4a", 0.2288, 0.2175, 0.0869], ["S", "4a", 0.2531, 0.4332, 0.3319], ["S", "4a", 0.4243, 0.2041, 0.6376], ["S", "4a", 0.4821, 0.212, 0.3126]], "relaxed_in": "RPBE", "starting_structure": "a measured one from the Crystallography Open Database", "before_relaxation": {"space_group": "Cc", "cell": {"a": 11.983, "b": 7.786, "c": 12.126, "beta": 108.15}, "sites": [["Na", "4a", 0, 0.0696, 0], ["Na", "4a", 0.2175, 0.3169, 0.661], ["In", "4a", 0.0348, 0.4168, 0.3085], ["In", "4a", 0.3516, 0.0585, 0.0054], ["Si", "4a", 0.2909, 0.22, 0.2539], ["S", "4a", 0.0159, 0.2791, 0.4813], ["S", "4a", 0.216, 0.0031, 0.3085], ["S", "4a", 0.2194, 0.2454, 0.0715], ["S", "4a", 0.2478, 0.4441, 0.3333], ["S", "4a", 0.4147, 0.1982, 0.623], ["S", "4a", 0.4765, 0.2237, 0.3024]]}}, "values": {"volume_Å3_per_atom": 27.73, "density_g_per_cm3": 2.7, "formation_energy_eV_per_atom": -0.836, "band_gap_eV": 2.3, "least_direct_gap_eV": 2.3, "magnetic_order": "none"}, "measured": ["Measured at an unlisted temperature: a = 11.983 Å, b = 7.786 Å, c = 12.126 Å and β = 108.15° (Yohannan and Vidyasagar, Journal of Solid State Chemistry, 2016; COD 1561502). The relaxed volume is 13.5% larger. In the measured cell, the relaxed fractional coordinates put every atom within 0.24 Å of its measured place."], "notes_on_the_results": {"notes": ["Relaxed Na₂In₂SiS₆: space group Cc, 22 atoms in the primitive cell, 27.73 Å³ per atom, 2.70 g/cm³", "Neighbours: Na1 has 5 S at 2.88 to 3.15 Å [distorted NaS₅ trigonal bipyramid]. Na2 has 4 S at 2.82 to 3.01 Å [NaS₄ tetrahedron, angles 93 to 119°]. In1 and In2 have 4 S at 2.50 to 2.57 Å [InS₄ tetrahedron, angles 95 to 118°]. Si has 4 S at 2.14 to 2.18 Å [SiS₄ tetrahedron, angles 104 to 114°]. S1 and S5 have 2 In at 2.50 to 2.51 Å (100 to 103° apart) and 2 Na at 2.82 to 2.91 Å. S2, S3 and S6 have 1 Si at 2.14 to 2.16 Å, 1 In at 2.52 to 2.57 Å (Si–S–In 103 to 105°) and 1 Na at 2.92 to 3.01 Å. S4 has 1 Si at 2.18 Å, 1 In at 2.57 Å (Si–S–In 107°) and 2 Na at 2.88 and 3.15 Å. The shortest In–Si distance is 3.66 Å, Na–Si 3.73 Å and In–In 3.84 Å.", "DFT ends in this structure both from the starting structure and from a learned potential's guess.", "Formation energy: −0.836 eV per atom, from bcc Na (space group Im-3m), tetragonal In (space group I4/mmm), Si (space group Fd-3m) and orthorhombic S₈ (space group Fddd).", "Magnetism: no moments survive from a start with parallel spins.", "Band gap (RPBE): 2.30 eV, direct, at Γ."]}, "run_times": {"this_calculation": ["The learned potential PET-MAD, first guess at the structure, which DFT may not use (22 atoms): 13 s on 4 vCPUs (AMD EPYC).", "RPBE single point, 2 runs (22 atoms, 24 k-points, spin-polarised): 39 s each on 4 vCPUs (AMD EPYC).", "RPBE single point (22 atoms, 75 k-points): 10 s on 16 vCPUs (AMD EPYC).", "RPBE relaxation (22 atoms, 24 k-points, 7 steps): 15 s on 16 vCPUs (Intel Xeon).", "RPBE relaxation (22 atoms, 15 k-points, 7 steps): 27 s on 4 vCPUs (AMD EPYC).", "RPBE single point with band energies (22 atoms, 18 k-points, bands at 50 k-points): 44 s on 16 vCPUs (AMD EPYC).", "RPBE single point with band energies (22 atoms, 18 k-points, bands at 10 k-points): 31 s on 4 vCPUs (AMD EPYC).", "Together these used 28 vCPU-minutes."]}}